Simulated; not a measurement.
{"formula": "TlRhNpS3", "space_group": "P2_1/m", "property": "magnetic ground state among collinear orders", "method": {"name": "r²SCAN+rVV10", "program": "dft", "known_error": "On compounds of Ce, Yb and the actinides in our tests, it told rightly whether a magnet has a net moment or is an antiferromagnet in 29 of 41, and gave moments to 30 of 43 that have no magnetic order."}, "notes": ["The moments are spins alone, and a site's is that within a sphere whose radius is about 0.4 of its atom's shortest bond.", "A label such as S1 counts that element's sites, in the structure's order.", "The values with spin–orbit coupling rest on a further run, with no atom moved and the spins started along c. All the others leave it out. A small change in an actinide's spin doesn't show that the coupling matters little.", "A partly filled 5f shell has several states in r²SCAN, and a calculation can end in one that is up to 0.1 eV per atom above the lowest, with another gap and another ranking of the magnetic orders.", "The moments on neptunium are the spins alone, without the orbital moment, which opposes the spin and is usually as large or larger. The real moments on neptunium, and their order, may be quite different, or they may vanish.", "r²SCAN puts the filled 5f levels of neptunium too high and the empty ones too low, which can close a gap.", "r²SCAN+rVV10 can give a metal moments that are too large, or that the real one lacks, and can choose the wrong order."], "caution": "Some of these results are doubtful; see the notes after them.", "values": {"magnetic_order": "antiferromagnetic", "kind_of_order_is_decided_in_this_method": true, "net_moment_μB_per_formula_unit": 0.0, "site_moments_μB": {"Rh": [0.16, -0.16], "Np": [3.13, -3.13], "S1": [0.07, -0.07], "S2": [0.07, -0.07], "S3": [0.05, -0.05]}, "with_spin_orbit": {"sizes_of_spin_moments_μB": {"Rh": 0.18, "Np": 2.95}}, "without_it_on_the_same_k_points": {"sizes_of_spin_moments_μB": {"Rh": 0.21, "Np": 3.14}}, "list_of_orders": [{"order": "the ground state's order (spins opposed in none of the Np–Np pairs at 4.00 Å, none at 4.08 Å, none at 7.19 Å and all at 7.42 Å)", "energy_meV_per_magnetic_atom": -7.1}, {"order": "spins opposed in none of the Np–Np pairs at 4.00 Å, none at 4.08 Å, all at 7.19 Å and all at 7.42 Å", "energy_meV_per_magnetic_atom": -2.8}, {"order": "spins opposed in none of the Np–Np pairs at 4.00 Å, none at 4.08 Å, all at 7.19 Å and none at 7.42 Å", "energy_meV_per_magnetic_atom": -1.2}, {"order": "parallel spins", "energy_meV_per_magnetic_atom": 0}, {"order": "spins opposed in all of the Np–Np pairs at 4.00 Å, half at 4.08 Å, half at 7.19 Å and half at 7.42 Å", "energy_meV_per_magnetic_atom": 18.0}]}, "structure": {"cell": {"a": 8.657, "b": 3.993, "c": 8.914, "beta": 105.12}, "sites": [["Tl", "2e", 0.1883, 0.25, 0.231], ["Rh", "2e", 0.0844, 0.25, 0.5887], ["Np", "2e", 0.6751, 0.25, 0.1585], ["S", "2e", 0.1242, 0.25, 0.8655], ["S", "2e", 0.5476, 0.25, 0.8426], ["S", "2e", 0.8055, 0.25, 0.4659]], "relaxed_in": "r²SCAN+rVV10", "starting_structure": "a calculated one from the Alexandria database"}, "ground_state": {"method": "r²SCAN+rVV10", "program": "dft", "energy_above_hull_meV_per_atom": 133}, "notes_on_the_results": {"notes": ["By their coarse meshes of k-points, the list's energies can be several meV off.", "Spins are parallel out to 7.21 Å, and opposed in all of the Np–Np pairs at 7.40 Å and in all at 7.74 Å. The spins form (001) layers 2.7 to 5.9 Å apart, two up and two down.", "This is the lowest state found from ten collinear starts. The list's distances and energies, per Np, are from rougher runs with fewer k-points, on the structure relaxed from parallel spins. With the two compared states relaxed and with the full k-points, this state lies 7.7 meV per Np below parallel spins. The list leaves out further states, from +9.1 up."]}}